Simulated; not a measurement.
{"material": "amorphous SiO₂/largely crystalline HfO₂ with an oxide layer of 75% Mg and 25% Pr", "family": "dipole layers between amorphous silica and largely crystalline hafnia", "design": {"dopant": "Mg", "codopant": "Pr", "share": 25}, "added_cations_1e14_per_cm2": {"Mg": 5.44, "Pr": 1.81}, "method": "Learned potentials made this structure. NEP89 quenched the two films, and PET-MAD relaxed them, and then, with every mass set to 25 u, melted the middle of the stack at 5000 K, held it at 3200 K for 4.5 ps, cooled it to 1400 K in 9 ps and then to 100 K, and relaxed it. r²SCAN in our DFT code at 500 eV (PAW, Γ point, dipole correction) then relaxed it for up to 12 steps, towards 0.12 eV/Å. Atoms tagged 0 stayed where the potentials put them, and those tagged 2 moved as one body. The undoped stacks' and crystalline oxides' values were calculated beforehand in our DFT code, with the same PAW files. A threshold shift is the vacuum step of a blank, which is the same stack with a layer of HfO₂, less this stack's. The learned potential is poor for open 4f shells, so it melted La in place of Pr, and only the DFT relaxation tells the two apart. There Pr is trivalent, with its 4f electrons held in the core, so their levels are left out of the gap.", "check_against_measurements": "This method missed its check: for six elements, differences between mean shifts were 0.32 V off, where 0.25 was allowed and predicting no change gives 0.44. That supports a large change's direction, and not its size. The other quantities are unchecked. No measured shift was compared for Pr.", "limits": "There is no silicon channel, gate metal or fixed charge, and the layer was put at the interface by hand. The potentials have no explicit long-range electrostatics. PET-MAD's energies favour large dipoles more than r²SCAN's do, so it probably exaggerates differences between layers. The slab's free faces can set its gap. The melt's height is fixed by an assumed volume for each oxide, which the added thickness mostly repeats.", "note": "This is one small glass. Its step scatters from glass to glass by 0.6 to 1.2 V, depending on the layer, so only the mean of many is a prediction. A state's shares are as our DFT code divides it among the atoms, and another division would give other shares.", "caution": "Some of these results are doubtful; see the notes after them.", "zero_of_the_shifts": "The blank only adds HfO₂ to HfO₂, which should shift nothing, yet its vacuum step lies 0.26 ± 0.05 V from that of the stack with no layer, for an unknown cause. So the zero of these shifts is unsure by about that much, and those from the blank were mostly more negative than the measured ones.", "threshold_shift_of_all_cells_V": {"mean": -0.412, "standard_error": 0.072, "cells": 128, "mean_from_the_stack_with_no_layer": -0.147}, "r2SCAN": {"vacuum_step_hafnia_less_silica_eV": -0.856, "slab_gap_eV": 4.002, "highest_filled_state_shares": {"Si": 0.0, "O": 0.95, "Hf": 0.04, "Mg": 0.0, "Pr": 0.0}, "lowest_empty_state_shares": {"Si": 0.02, "O": 0.54, "Hf": 0.36, "Mg": 0.05, "Pr": 0.04}, "threshold_shift_V": -0.996, "largest_force_left_eV_per_angstrom": 0.091, "dopants": {"Mg": {"effective_coordination_number": 4.21, "oxygen_bond_angstrom": 2.029, "share_of_its_oxygens_on_Si": 0.54, "share_of_its_oxygens_on_Hf": 0.79}, "Pr": {"effective_coordination_number": 5.49, "oxygen_bond_angstrom": 2.429, "share_of_its_oxygens_on_Si": 0.45, "share_of_its_oxygens_on_Hf": 0.73}}, "Si_O_Si_bridges": 38, "oxygens_on_one_Si": 20, "O_O_bonds": 0}, "structure_from_the_learned_potentials": {"cell_angstrom": [10.5, 10.5, 28.0], "elements": "Si Si Si O O O O O Si O O O O O O O O O Si O Si O O O Si O O O O O Si O Si O O Si Si O Si Si Si O O O Si O O O Si O O Si O Si Si O O O O O O O O Si O O O Si Si O Si Si Hf O O Hf Hf O Hf O O O O O O Hf O Hf O Hf Hf O O Hf Hf O O O O Hf O O Hf O O O O Hf Hf Hf O Hf O O O O O Hf O O O O O Hf O Hf Hf O Hf O O O Hf O Hf O O O O O Hf O O O O O Mg Mg Pr Mg O Pr O O O O O Mg O Mg Mg", "tags": "10100011001001011011010010101011010110001111011001101101000110010101100012212221222112122222121212221112112111221111212111212122111122222121112111111111111111111", "positions_angstrom": [[5.145, 9.561, 10.643], [5.356, 6.507, 5.641], [5.49, 1.657, 8.986], [4.18, 5.397, 5.48], [1.628, 4.806, 5.409], [1.114, 8.47, 7.575], [4.822, 2.675, 10.068], [4.918, 4.616, 11.919], [8.049, 5.33, 5.853], [6.78, 2.412, 8.306], [5.14, 10.112, 17.425], [6.089, 2.103, 5.789], [2.906, 4.525, 7.705], [2.59, 10.352, 13.524], [0.042, 10.028, 5.777], [0.598, 1.852, 12.496], [5.737, 9.276, 12.15], [6.75, 5.894, 5.048], [3.307, 5.518, 8.87], [3.608, 9.951, 11.174], [1.043, 8.726, 5.983], [5.282, 8.276, 9.625], [2.514, 9.02, 5.424], [9.442, 9.755, 8.109], [0.587, 0.935, 9.325], [4.476, 9.098, 7.328], [0.562, 6.656, 11.45], [7.927, 3.803, 6.362], [6.186, 1.399, 14.454], [8.487, 1.21, 6.558], [8.468, 4.535, 10.741], [1.876, 1.583, 10.033], [0.017, 8.71, 8.733], [10.059, 5.474, 13.526], [3.513, 2.834, 5.768], [4.705, 9.016, 16.309], [9.594, 1.797, 11.745], [0.571, 7.324, 5.323], [4.574, 1.642, 6.141], [4.758, 7.742, 8.161], [6.48, 2.711, 15.371], [9.751, 1.365, 10.19], [5.817, 0.323, 9.856], [8.003, 3.25, 15.14], [0.358, 5.767, 5.762], [9.1, 4.811, 9.282], [0.752, 9.793, 9.729], [5.62, 6.753, 7.224], [9.351, 6.058, 8.288], [2.221, 5.349, 10.021], [6.985, 4.013, 10.532], [4.083, 9.208, 5.747], [4.821, 5.2, 9.389], [2.053, 6.057, 11.457], [9.804, 0.37, 6.981], [9.71, 7.39, 9.156], [4.896, 7.964, 5.022], [0.142, 5.61, 7.383], [4.504, 1.344, 7.745], [0.044, 9.609, 14.75], [8.024, 9.321, 14.711], [0.369, 1.413, 7.685], [4.37, 0.25, 5.323], [5.389, 4.151, 10.482], [9.456, 5.36, 5.026], [9.404, 8.036, 12.846], [3.315, 7.041, 8.328], [9.732, 6.55, 12.341], [9.435, 8.524, 14.386], [8.207, 6.273, 7.174], [3.06, 4.377, 6.081], [7.349, 2.369, 6.77], [2.479, 1.089, 11.886], [9.837, 5.212, 22.922], [6.34, 8.019, 22.977], [8.079, 2.158, 18.496], [1.091, 9.17, 22.546], [9.839, 10.462, 22.923], [8.088, 3.919, 22.551], [8.498, 5.957, 11.498], [1.089, 7.7, 21.155], [1.087, 5.175, 20.964], [2.838, 5.212, 22.917], [2.114, 4.804, 12.512], [1.013, 1.028, 16.535], [2.839, 1.336, 21.447], [4.639, 9.574, 14.768], [8.091, 9.169, 22.55], [6.336, 2.769, 22.978], [6.338, 1.333, 21.452], [1.088, 3.92, 22.545], [8.086, 2.448, 21.164], [0.098, 3.344, 15.131], [2.84, 6.586, 21.447], [8.134, 5.906, 18.666], [4.597, 10.425, 20.965], [4.31, 5.843, 16.862], [2.84, 8.022, 22.973], [4.594, 5.176, 20.966], [4.589, 3.92, 22.548], [5.887, 7.884, 16.239], [3.199, 8.445, 16.6], [2.662, 6.51, 15.762], [8.089, 7.699, 21.161], [3.126, 7.213, 11.733], [7.546, 5.785, 16.698], [8.088, 5.172, 20.967], [3.63, 8.59, 13.076], [8.933, 5.119, 15.2], [3.861, 4.303, 13.509], [4.591, 7.7, 21.159], [9.837, 1.334, 21.45], [2.765, 6.182, 19.279], [6.353, 2.458, 16.96], [2.97, 1.251, 19.197], [6.262, 6.395, 19.302], [8.088, 10.423, 20.968], [4.556, 1.633, 18.071], [6.338, 5.21, 22.924], [9.964, 6.325, 19.336], [3.527, 2.314, 13.067], [1.147, 5.981, 16.933], [1.087, 10.425, 20.963], [1.764, 2.908, 16.255], [9.842, 8.021, 22.973], [5.867, 5.932, 15.416], [4.592, 9.17, 22.548], [1.087, 2.449, 21.156], [1.049, 5.259, 18.772], [8.581, 0.995, 12.683], [6.366, 1.349, 19.309], [8.297, 0.587, 17.311], [6.34, 6.583, 21.451], [4.589, 2.45, 21.158], [9.838, 6.584, 21.449], [6.339, 10.46, 22.926], [2.84, 10.462, 22.916], [9.756, 1.487, 19.353], [2.837, 2.772, 22.971], [3.575, 1.856, 16.231], [4.545, 5.407, 18.817], [2.198, 7.846, 14.321], [9.839, 2.771, 22.975], [4.494, 3.556, 18.554], [2.582, 4.468, 15.131], [1.32, 3.379, 18.115], [4.216, 1.032, 14.529], [7.002, 10.371, 13.322], [9.4, 1.094, 15.323], [1.838, 9.633, 15.363], [5.425, 3.916, 14.906], [6.984, 9.474, 18.981], [4.32, 6.365, 14.193], [8.228, 7.924, 18.126], [9.313, 3.454, 11.666], [9.436, 7.244, 15.4], [8.736, 4.032, 18.2], [7.839, 7.987, 16.273], [7.41, 5.786, 14.189], [0.552, 3.806, 13.223], [1.082, 1.33, 18.734]]}, "structure_after_r2SCAN": {"cell_angstrom": [10.5, 10.5, 28.0], "elements": "Si Si Si O O O O O Si O O O O O O O O O Si O Si O O O Si O O O O O Si O Si O O Si Si O Si Si Si O O O Si O O O Si O O Si O Si Si O O O O O O O O Si O O O Si Si O Si Si Hf O O Hf Hf O Hf O O O O O O Hf O Hf O Hf Hf O O Hf Hf O O O O Hf O O Hf O O O O Hf Hf Hf O Hf O O O O O Hf O O O O O Hf O Hf Hf O Hf O O O Hf O Hf O O O O O Hf O O O O O Mg Mg Pr Mg O Pr O O O O O Mg O Mg Mg", "tags": "10100011001001011011010010101011010110001111011001101101000110010101100012212221222112122222121212221112112111221111212111212122111122222121112111111111111111111", "positions_angstrom": [[5.137, 9.58, 10.63], [5.356, 6.507, 5.641], [5.494, 1.654, 8.985], [4.18, 5.397, 5.48], [1.628, 4.806, 5.409], [1.114, 8.47, 7.575], [4.828, 2.658, 10.087], [4.86, 4.657, 11.887], [8.049, 5.33, 5.853], [6.78, 2.412, 8.306], [5.088, 10.238, 17.41], [6.089, 2.103, 5.789], [2.906, 4.525, 7.705], [2.555, 10.434, 13.47], [0.042, 10.028, 5.777], [0.608, 1.926, 12.457], [5.732, 9.318, 12.138], [6.75, 5.894, 5.048], [3.319, 5.516, 8.868], [3.616, 10.025, 11.142], [1.043, 8.726, 5.983], [5.266, 8.279, 9.628], [2.514, 9.02, 5.424], [9.442, 9.755, 8.109], [0.592, 0.943, 9.318], [4.476, 9.098, 7.328], [0.524, 6.704, 11.38], [7.927, 3.803, 6.362], [6.132, 1.533, 14.405], [8.487, 1.21, 6.558], [8.448, 4.573, 10.732], [1.882, 1.605, 10.003], [0.017, 8.71, 8.733], [10.008, 5.573, 13.479], [3.513, 2.834, 5.768], [4.652, 9.141, 16.291], [9.608, 1.856, 11.725], [0.571, 7.324, 5.323], [4.574, 1.642, 6.141], [4.758, 7.742, 8.161], [6.428, 2.84, 15.331], [9.756, 1.384, 10.183], [5.847, 0.313, 9.825], [7.956, 3.363, 15.104], [0.358, 5.767, 5.762], [9.078, 4.813, 9.269], [0.747, 9.799, 9.726], [5.62, 6.753, 7.224], [9.351, 6.058, 8.288], [2.252, 5.358, 10.039], [6.974, 4.011, 10.561], [4.083, 9.208, 5.747], [4.84, 5.172, 9.348], [2.026, 6.127, 11.437], [9.804, 0.37, 6.981], [9.705, 7.392, 9.142], [4.896, 7.964, 5.022], [0.142, 5.61, 7.383], [4.504, 1.344, 7.745], [0.0, 9.75, 14.629], [7.992, 9.463, 14.629], [0.369, 1.413, 7.685], [4.37, 0.25, 5.323], [5.38, 4.152, 10.48], [9.456, 5.36, 5.026], [9.367, 8.134, 12.755], [3.315, 7.041, 8.328], [9.694, 6.636, 12.279], [9.393, 8.657, 14.286], [8.207, 6.273, 7.174], [3.06, 4.377, 6.081], [7.349, 2.369, 6.77], [2.49, 1.178, 11.867], [9.706, 5.347, 22.868], [6.209, 8.154, 22.924], [7.97, 2.311, 18.433], [0.96, 9.305, 22.493], [9.708, 10.597, 22.87], [7.957, 4.055, 22.497], [8.461, 6.016, 11.446], [0.958, 7.835, 21.102], [0.956, 5.311, 20.91], [2.707, 5.348, 22.864], [2.067, 4.92, 12.537], [0.927, 1.117, 16.476], [2.708, 1.472, 21.394], [4.577, 9.694, 14.75], [7.96, 9.304, 22.497], [6.205, 2.905, 22.925], [6.207, 1.468, 21.399], [0.957, 4.055, 22.492], [7.955, 2.584, 21.111], [0.06, 3.398, 15.055], [2.709, 6.722, 21.394], [8.022, 6.066, 18.616], [4.466, 10.561, 20.912], [4.252, 6.01, 16.828], [2.709, 8.158, 22.92], [4.463, 5.312, 20.912], [4.458, 4.055, 22.494], [5.855, 8.035, 16.199], [3.155, 8.561, 16.58], [2.588, 6.623, 15.75], [7.958, 7.834, 21.108], [3.074, 7.305, 11.706], [7.496, 5.932, 16.629], [7.957, 5.308, 20.914], [3.593, 8.654, 13.075], [8.856, 5.251, 15.138], [3.822, 4.418, 13.507], [4.46, 7.836, 21.106], [9.706, 1.469, 21.397], [2.632, 6.301, 19.224], [6.274, 2.595, 16.919], [2.854, 1.388, 19.134], [6.144, 6.528, 19.246], [7.957, 10.559, 20.914], [4.458, 1.766, 18.042], [6.207, 5.345, 22.871], [9.852, 6.459, 19.29], [3.486, 2.431, 13.065], [1.044, 6.114, 16.888], [0.956, 10.561, 20.91], [1.692, 3.001, 16.216], [9.711, 8.157, 22.92], [5.817, 6.088, 15.387], [4.462, 9.305, 22.495], [0.956, 2.584, 21.103], [0.915, 5.376, 18.723], [8.58, 1.098, 12.685], [6.259, 1.516, 19.259], [8.206, 0.712, 17.265], [6.209, 6.719, 21.398], [4.458, 2.586, 21.105], [9.707, 6.72, 21.396], [6.208, 10.595, 22.873], [2.709, 10.598, 22.863], [9.634, 1.634, 19.301], [2.706, 2.908, 22.918], [3.502, 1.948, 16.192], [4.418, 5.545, 18.781], [2.132, 7.955, 14.305], [9.708, 2.907, 22.922], [4.352, 3.701, 18.473], [2.547, 4.581, 15.141], [1.198, 3.5, 18.047], [4.175, 1.144, 14.505], [6.957, 10.5, 13.269], [9.346, 1.203, 15.266], [1.767, 9.76, 15.332], [5.386, 4.058, 14.884], [6.948, 9.661, 18.903], [4.268, 6.504, 14.144], [8.166, 8.041, 18.065], [9.327, 3.514, 11.643], [9.38, 7.387, 15.309], [8.638, 4.182, 18.147], [7.814, 8.155, 16.214], [7.336, 5.906, 14.128], [0.493, 3.893, 13.171], [0.959, 1.427, 18.68]]}, "notes_on_the_results": {"known_limit": "Where our DFT code holds a lanthanide's 4f shell in the core, it uses pslibrary's PAW files with an added f projector. That projector was set by agreement with VASP, so a repeat in VASP isn't wholly independent. "}, "run_times": ["melt and quench of 2 cells with the learned potential PET-MAD, 64 runs (161 atoms): 2,188 to 4,863 s each on 4 vCPUs (AMD EPYC, Intel Xeon).", "r²SCAN relaxation in our DFT code, 128 runs (161 atoms): 121 to 919 s each on 16 vCPUs (AMD EPYC, Intel Xeon).", "HSE06 single point in our DFT code, 4 runs (161 atoms): 596 to 662 s each on 16 vCPUs (AMD EPYC)."]}